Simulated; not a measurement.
{"formula": "Mg3IrPt2In3", "space_group": "P-62m", "property": "orbital make-up of the electronic states", "method": {"name": "r²SCAN, with Löwdin's projections of the states", "program": "our DFT code", "known_error": "In our tests on 61 crystals, our DFT code and VASP agreed within 0.05 eV on a centre and 1 point on a share nine times in ten, but another choice of orbitals often changes a share by 10 to 60% of itself, and typically moves a centre by 0.1 eV, or by 0.3 for an early metal's d and 0.7 for a metal's p."}, "notes": ["Our DFT code projects the states on free atoms' orbitals, made orthogonal by Löwdin's method, and our own script averages over energy, so counts and shares are approximate.", "A shell's centre is the mean energy of the middle 80% of its filled states, over all its element's atoms, and its marks are the means around their 10% and 90% points. Its count includes its share of the bonds, so a formally empty shell has one too.", "Energies are from the Fermi level, and states are counted down to −12 eV, or −17 for In 5s and In 5p. A shell may have gaps between its marks, so its centre is a mean and needn't be a level. Weight in a distant band can pull a mark far out, and the centre too.", "Densities of states are of both spins, and are converged to about 5%, except beside narrow peaks and in dips. Those at the Fermi level are averaged over about 0.1 eV, so beside a steep edge they take in its tail.", "The rest of the states lies in shells that aren't named, such as most elements' outer s, or in no orbital, as between the atoms. Most metals' empty p shells aren't projected on, so their neighbours' counts and shares take in part of that weight.", "These states are calculated without spin–orbit coupling, which would split In 5p, Ir 5d and Pt 5d."], "structure": {"cell": {"a": 7.598, "c": 3.324}, "sites": [["Mg", "3f", 0.3866, 0, 0], ["Ir", "1a", 0, 0, 0], ["Pt", "2d", "1/3", "2/3", 0.5], ["In", "3g", 0.7178, 0, 0.5]], "relaxed_in": "r²SCAN", "starting_structure": "a calculated one from the Alexandria database"}, "values": {"filled_shells": {"Ir 5d": {"electrons_per_atom": 8.3, "centre_eV": -2.57, "lower_mark_eV": -4.4, "upper_mark_eV": -1.2}, "Pt 5d": {"electrons_per_atom": 9.3, "centre_eV": -3.11, "lower_mark_eV": -4.3, "upper_mark_eV": -1.8}, "In 5s": {"electrons_per_atom": 1.3, "centre_eV": -6.11, "lower_mark_eV": -8.6, "upper_mark_eV": -1.7}, "In 5p": {"electrons_per_atom": 2.5, "centre_eV": -3.44, "lower_mark_eV": -6.8, "upper_mark_eV": -0.5}}, "states_at_the_fermi_level_per_eV_per_atom": 0.34, "mean_states_per_eV_per_atom_in_ranges_from_the_fermi_level": {"−1.5 to 0 eV": 0.4, "−0.3 to 0 eV": 0.37, "0 to 0.3 eV": 0.39, "0 to 1.5 eV": 0.32}, "shares_at_the_fermi_level_percent": {"In 5p": 39, "Ir 5d": 22, "Pt 5d": 11, "In 5s": 7, "the rest": 20}, "states_at_the_fermi_level_per_eV_per_atom_of_its_element": {"Ir 5d": 0.69, "Pt 5d": 0.17, "In 5s": 0.073, "In 5p": 0.4}}, "ground_state": {"method": "r²SCAN", "program": "our DFT code", "energy_above_hull_meV_per_atom": 57, "magnetic_order": "none"}, "notes_on_the_results": {"notes": ["Within 1.5 eV of the Fermi level the density of states, per eV and atom and averaged over about 0.1 eV, is highest (0.54) at −0.45 eV. Within 1.5 eV of the Fermi level it is lowest (0.21) at +0.65 eV."]}, "run_times": {"this_property": ["Our DFT code, r²SCAN single point with density of states (9 atoms, 396 k-points, 2,000-point k-mesh for the density of states): 26 s on 16 vCPUs (AMD EPYC)."]}}